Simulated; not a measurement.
{"formula": "Zr3Mn2In3", "space_group": "P-62m", "property": "electric field gradients and quadrupole couplings", "method": {"name": "r²SCAN", "program": "dft", "known_error": "In our tests on 74 crystals, none a known magnet or with a U, 83 quadrupole couplings lay typically 10% from the measured ones, but small ones can be far off, and in four salts with nearly degenerate d orbitals Fe's Mössbauer splittings were mostly 1.6 to 3 times too large."}, "notes": ["The gradients are for atoms at rest. Vzz is the tensor's principal value of largest size. A coupling is the size of eQVzz/h, for the isotope's tabulated quadrupole moment Q (Stone, IAEA, INDC(NDS)-0833, 2021).", "Spin–orbit coupling is left out, which can move the gradients at and beside In. In our tests it moved some heavy elements' by next to nothing, and Bi's in Bi₂Se₃ by over half.", "The gradients are those of the magnetic state, whose order, uneven filling of the orbitals or slight distortion can give a site a gradient or an asymmetry that the structure's symmetry forbids. Where it makes a site's atoms differ, the largest is given. An NQR line leaves out the hyperfine field of that order, which would split it.", "The remaining notes are on the crystal's structure and ground state.", "r²SCAN can give a metal moments that are too large, or that the real one lacks, and can choose the wrong order."], "caution": "Some of these results are doubtful; see the notes after them.", "values": {"sites": {"Zr": {"Vzz_1e21_V_per_m2": 6.86, "asymmetry": 0.33, "isotope": "91Zr", "quadrupole_coupling_size_MHz": 29.2, "highest_NQR_line_MHz": 8.58}, "Mn": {"Vzz_1e21_V_per_m2": 1.29, "asymmetry": 0.0, "isotope": "55Mn", "quadrupole_coupling_size_MHz": 10.3, "highest_NQR_line_MHz": 3.09}, "In": {"Vzz_1e21_V_per_m2": -10.8, "asymmetry": 0.56, "Vzz_axis": "at right angles to c", "isotope": "115In", "quadrupole_coupling_size_MHz": 202, "highest_NQR_line_MHz": 32.7}}}, "structure": {"cell": {"a": 7.404, "c": 3.429}, "sites": [["Zr", "3f", 0.417, 0, 0], ["Mn", "2d", "1/3", "2/3", 0.5], ["In", "3g", 0.7621, 0, 0.5]], "relaxed_in": "r²SCAN", "starting_structure": "a calculated one from the Alexandria database"}, "ground_state": {"method": "r²SCAN", "program": "dft", "energy_above_hull_meV_per_atom": 48, "magnetic_order": "ferromagnetic"}, "notes_on_the_results": {"notes": ["By Löwdin's projections, In's p orbital along the axis of Vzz holds 0.94 electrons, and the two across it 0.76 each on average. These counts move charge from anions to cations, so they compare only between sites with like neighbours, and to about 0.03 electron. In our tests an imbalance of under 0.2 electron followed the gradient poorly.", "At Zr and Mn, a coarser mesh of k-points may change the gradient by up to a quarter, or by 0.04 × 10²¹ V/m² where it is small."]}, "run_times": {"this_property": ["r²SCAN single point with electric field gradients, 2 runs (8 atoms, spin-polarised): 40 s (1,539 k-points) and 90 s (2,904 k-points) on 16 vCPUs (AMD EPYC).", "r²SCAN single point (8 atoms, 686 k-points, spin-polarised): 48 s on 4 vCPUs (AMD EPYC).", "Together these used 38 vCPU-minutes."]}}